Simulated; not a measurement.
{"formula": "Hf3Al4C6", "space_group": "R-3m", "property": "band gap", "method": {"name": "HSE06, without phonons or spin–orbit coupling", "program": "dft", "known_error": "In our tests HSE06 closed several narrow gaps, of up to 0.3 eV, and an optical one of 0.75 eV. A zero can also be false where the real crystal has a lower symmetry."}, "structure": {"cell": {"a": 3.312, "c": 48.865}, "sites": [["Hf", "3a", 0, 0, 0], ["Hf", "6c", 0, 0, 0.3879], ["Al", "6c", 0, 0, 0.1478], ["Al", "6c", 0, 0, 0.2319], ["C", "6c", 0, 0, 0.0827], ["C", "6c", 0, 0, 0.1923], ["C", "6c", 0, 0, 0.3059]], "relaxed_in": "r²SCAN", "starting_structure": "a calculated one from the Materials Project"}, "values": {"band_gap_eV": 0.0}, "ground_state": {"method": "r²SCAN", "program": "dft", "energy_above_hull_meV_per_atom": 20, "band_gap_eV": 0.0, "band_gap_with_spin_orbit_eV": 0.0, "magnetic_order": "none"}, "run_times": {"this_property": ["HSE06 single point with band energies (13 atoms, 121 k-points, bands at 1 k-point): 28 min on 16 vCPUs (AMD EPYC)."]}}